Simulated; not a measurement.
{"step": "Ru(acac)3* → Ru(CH3C(O)CHC(CH2)O)(acac)2* + H*", "covered_by": "Al*, 10 in the cell, or 5.9 a nm²", "abbreviations": {"acac": "acetylacetonate, C5H7O2"}, "face": "Ru(10-15)", "about": "Part of a network of reactions for the thermal atomic layer deposition of Ru on itself. The slab was cut from the crystal at rev-vdW-DF2's lattice (a = 2.711, c = 4.276 Å), and is 7.2 Å thick, with its lowest 50% of atoms held. It has narrow (0001) terraces, between steps of both close-packed sorts. In rev-vdW-DF2's tests of this slab with Cl, CO and an adatom, a finer k-mesh than the energies' moved an energy of adsorption by up to 0.01 eV (0.6%), a wider cell (where the site was the same) by 0.01 eV (0.6%), and more held layers by 0.13 eV (7.0%), where the percentages are of those energies' mean size.", "method": "Plane-wave PAW DFT in our DFT code. rev-vdW-DF2 made the structures and vibrations, from starts that learned potentials proposed, and r²SCAN+rVV10, optB88-vdW and RPBE are single points on those structures. optB88-vdW is close kin to rev-vdW-DF2, so their agreement shows little. RPBE has no dispersion, so it binds large fragments too weakly, to the slab and to each other. A star marks what is adsorbed. Energies are electronic, with no zero-point energy unless they say so. PET-MAD ran with D3 dispersion. The slab is Ru100, with its lowest 50 atoms held, in a cell of 1.69 nm² by 27.5 Å, with a dipole correction. Its k-mesh is 2×2 shifted for structures and 2×2 shifted for energies, which are extrapolated from a Gaussian smearing of 0.2 eV. Each energy had a search for lower electronic states. rev-vdW-DF2's also tested for a magnet, and the other methods have spin only where it found one. In a bond or a structure the slab's atoms are marked (s) and the layer's (l), and z is from the slab's highest atom under the layer alone. Atoms count as bonded within 1.22 times the sum of their covalent radii plus 0.1 Å, and hollows of different stacking aren't told apart. Wavenumbers are with the slab held still, so by the reduced mass the stretch of a bond to one of its atoms is too low, by up to about half where that atom is much the lighter. The layer is held still too, so the stretch of a heavy atom's bond to one of its light atoms can be several times too low. The layer serves as the surface. Its atoms stay near their places in the lowest arrangement found in which all touch the slab, and none of the slab's moves by over about 1.8 Å. Each energy is taken against that layer alone. Whatever the equation names is added to the whole layer. Whether such a layer would form, or last at a process's temperature, isn't tested here. Each reactant and product is at its lowest found, in a cell of its own with the whole layer. But Ru(acac)3* was sought by landing the free molecule, so a lower form may lie behind a barrier. A path may pass through such a form, and the values still count from the given one.", "the_layer_alone_in_rev-vdW-DF2": {"copies_by_their_bonds": {"Al to 5 Ru": 10}, "contacts_of_bonding_length_between_copies": {"Al–Al": 10}}, "search": "The learned potential PET-MAD began 18 scans and 40 guesses with the bonds half made, and refined the lowest. DFT tried 2 of its lowest paths, and a lower one may exist. Moves between sites are taken to be faster than the step.", "known_errors": ["Against 15 barriers of small molecules on Ru, Rh, Ir and NiAl, derived from measurements (three are those of functionals that match molecular beams, one of them RPBE), the mean absolute error was 0.41 eV (46% of the mean size) in rev-vdW-DF2, 0.50 (55%) in r²SCAN+rVV10, 0.35 (39%) in optB88-vdW and 0.16 (18%) in RPBE. On average rev-vdW-DF2 put the 7 from the gas 0.56 eV (77%) too low, the 5 splittings on the surface 0.29 eV (31%) too low and the 3 recombinations 0.28 eV (22%) too high. In rev-vdW-DF2, 29 differences between them of over 0.2 eV (0.87 on average) were 58% off, and 86% had the right sign. So rev-vdW-DF2 missed our pass mark (0.2 eV and 25%, with differences under 50% off and 85% right in sign). RPBE met it. Trends between faces are barely tested. No measured case had a halogen, a precursor or a large ligand, or was on Mo or a silicide.", "In all 26 whole reactions that were checked against tabulated enthalpies (of metal halides, carbonyls and RuO₄), all four methods put the way from the gaseous precursor to the film too far uphill, by a mean 1.6 to 1.9 eV a molecule (47% to 57% of the mean size). Their spread doesn't show this error, and how it's shared among the steps is unknown.", "That check is of clean faces. Among spectators only two values were checked, water's binding among O on Ru and CO's barrier to burning among O on Rh (with 0.44 of a layer, against the measured 0.5), and the mean absolute error was 0.18 eV (20% of the mean size) in rev-vdW-DF2, 0.33 (37%) in r²SCAN+rVV10, 0.18 (21%) in optB88-vdW and 0.27 (30%) in RPBE. These are too few for a pass.", "A lower arrangement may exist. A fragment that is no step's reactant has seldom had such a start.", "Of 161 random states and tops on covered faces, a search twice as long from another seed found one lower by over 0.1 eV for 29 (18%), by 1.12 eV at most, and only a higher one for 25. It found one for 1 of the 2 that had none.", "In 14 random cases with no spin in the narrower cells, VASP's r²SCAN+rVV10 gave the saddles' heights over their two ends within 0.008 eV of this program's on average (1.0% of their mean size), and 0.04 eV at worst."], "outcome": "The top is a saddle that was converged on DFT's forces, with a negative curvature along its mode. DFT relaxations from its two sides gave the structures before and after it. Those could stop at 0.05 eV/Å, so either may be a shelf and no true minimum.", "top_above_the_reactants_eV": {"covered": {"rev-vdW-DF2": 0.24, "r²SCAN+rVV10": 0.28, "optB88-vdW": 0.32, "RPBE": 0.29, "range": "0.08 eV, 28% of their mean size (0.08 eV without RPBE)"}, "clean": {"rev-vdW-DF2": 0.45, "r²SCAN+rVV10": 0.45, "optB88-vdW": 0.56, "RPBE": 0.73}}, "top_above_the_free_molecule_eV": {"covered": {"rev-vdW-DF2": -2.8, "r²SCAN+rVV10": -3.33, "optB88-vdW": -2.71, "RPBE": 0.53, "range": "3.86 eV, 165% of their mean size (0.62 eV without RPBE)", "signs": "differ, but only by RPBE's"}, "clean": {"rev-vdW-DF2": -5.15, "r²SCAN+rVV10": -5.98, "optB88-vdW": -5.07, "RPBE": -0.71}}, "rise_of_the_top_from_the_clean_face_eV": {"rev-vdW-DF2": 2.35, "r²SCAN+rVV10": 2.65, "optB88-vdW": 2.36, "RPBE": 1.24, "range": "1.41 eV, 66% of their mean size (0.30 eV without RPBE)", "signs": "agree"}, "rates": {"about": "By transition-state theory, at kT/h over the highest in free energy of the top and the two sides, with no tunnelling, diffusion or count of equivalent paths. Where two fragments meet, a constant is per site, and is to be multiplied by both coverages. The adsorbate's atoms vibrate harmonically on a rigid slab, with imaginary modes and those under 50 cm⁻¹ raised to that, which understates the entropy of what is loosely bound. They leave out the layer's own vibrations and the entropy of its arrangements. The products apart have no energy here, so no rise to them is counted.", "°C": [200, 300, 400], "forward": {"rev-vdW-DF2_zero_point_change_to_the_top_eV": -0.14, "rev-vdW-DF2_prefactor_over_the_top_at_300_°C_per_s": "6.1e+12", "log10_rate_constant_per_s": {"rev-vdW-DF2": [11.6, 11.8, 12.0], "r²SCAN+rVV10": [11.2, 11.6, 11.8], "optB88-vdW": [10.7, 11.1, 11.4], "RPBE": [11.1, 11.4, 11.7], "range": [0.9, 0.7, 0.6], "range_without_RPBE": [0.9, 0.7, 0.6]}}, "from_the_gas": {"about": "Of an ideal gas that is trapped at every collision, and then either leaves or takes this step, on 15 sites a nm².", "collisions_per_site_and_s_at_10_Pa": [4000.0, 3700.0, 3400.0], "log10_chance_per_collision": {"rev-vdW-DF2": [0.0, 0.0, 0.0], "r²SCAN+rVV10": [0.0, 0.0, 0.0], "optB88-vdW": [0.0, 0.0, 0.0], "RPBE": [-13.3, -12.7, -12.2], "range": [13.3, 12.7, 12.2], "range_without_RPBE": [0.0, 0.0, 0.0]}}}, "in_rev-vdW-DF2": {"apart": {"Ru(acac)3*": "C to 1 Ru (×2); O to 1 Al (×2); C to 3 Ru; H to 1 Ru (×2)"}, "along_the_path": {"before": {"eV_against_the_top_on_the_structures_mesh": -0.24, "parting_C11–H13_Å": 1.15, "bonded": "C to 1 Ru (×2); O to 1 Al (×2); C to 3 Ru; H to 1 Ru (×2)"}, "top": {"eV_against_the_top_on_the_structures_mesh": 0.0, "parting_C11–H13_Å": 1.49, "bonded": "C to 1 Ru (×3); O to 1 Al (×2); C to 3 Ru; H to 1 Ru (×2)"}, "after": {"eV_against_the_top_on_the_structures_mesh": -0.52, "parting_C11–H13_Å": 2.31, "bonded": "C to 1 Ru (×3); O to 1 Al (×2); C to 2 Ru; H to 1 Ru; H to 3 Ru"}}, "at_the_top": {"bonds_to_the_slab_Å": {"C6–Ru(s)": [2.21], "O7–Al(l)": [1.82], "C8–Ru(s)": [2.18, 2.42, 2.5], "H9–Ru(s)": [1.84], "C10–Ru(s)": [2.18], "C11–Ru(s)": [2.31], "H13–Ru(s)": [1.71], "O15–Al(l)": [1.83]}, "own_bonds_Å": {"C2–C6": 1.51, "Ru1–O7": 2.12, "C6–O7": 1.43, "C6–C8": 1.46, "C8–H9": 1.19, "C8–C10": 1.47, "C10–C11": 1.5, "Ru1–O15": 2.09, "C10–O15": 1.43, "C16–C20": 1.5, "Ru1–O21": 2.0, "C20–O21": 1.29, "C20–C22": 1.41, "C22–C24": 1.4, "C24–C25": 1.51, "Ru1–O29": 1.98, "C24–O29": 1.29, "C30–C34": 1.51, "Ru1–O35": 2.02, "C34–O35": 1.29, "C34–C36": 1.4, "C36–C38": 1.4, "C38–C39": 1.51, "Ru1–O43": 1.98, "C38–O43": 1.29}, "bader_charge_e": -1.76, "bader_charges_e": {"Ru1": 1.5, "C2": 0.01, "C6": 0.34, "O7": -1.25, "C8": -0.2, "C10": 0.33, "C11": -0.13, "O15": -1.24, "C16": 0.0, "C20": 0.73, "O21": -1.1, "C22": -0.05, "C24": 0.71, "C25": 0.03, "O29": -1.06, "C30": 0.02, "C34": 0.73, "O35": -1.09, "C36": -0.06, "C38": 0.72, "C39": 0.02, "O43": -1.06}, "work_function_eV": {"the_layer_alone": 4.55, "with_it": 3.78}, "moment_of_the_cell_μB": 0.66, "wavenumbers_cm-1": "948i 36 41 46 52 58 66 80 81 85 96 102 104 110 140 177 179 183 201 220 225 232 235 239 253 261 270 274 292 298 323 333 337 344 389 401 421 430 434 457 462 469 494 526 529 531 589 620 626 633 645 646 673 676 679 729 768 769 772 796 904 923 925 936 939 961 987 1001 1004 1005 1010 1013 1015 1015 1016 1018 1063 1083 1124 1174 1185 1187 1259 1261 1277 1301 1312 1337 1348 1350 1351 1355 1367 1375 1384 1406 1417 1419 1420 1423 1423 1437 1442 1445 1491 1503 1507 1509 1738 2071 2645 2888 2923 2939 2949 2949 2950 2980 2989 3000 3002 3014 3016 3040 3044 3047 3048 3102 3105", "structure_Å": "Ru1 0.00 0.00 3.70; C2 -0.84 -3.32 2.34; H3 0.06 -3.94 2.26; H4 -1.05 -3.10 3.40; H5 -1.73 -3.93 2.01; C6 -0.67 -2.02 1.59; O7 0.47 -1.34 2.12; C8 -1.84 -1.20 1.32; H9 -2.80 -1.75 1.75; C10 -1.99 0.26 1.48; C11 -3.31 0.76 1.98; H12 -3.86 0.05 2.62; H13 -4.11 1.70 1.15; H14 -3.14 1.69 2.54; O15 -0.88 0.96 2.06; C16 3.83 1.88 3.58; H17 4.23 1.54 2.60; H18 4.65 1.92 4.31; H19 3.42 2.89 3.41; C20 2.74 0.95 4.00; O21 1.69 0.98 3.25; C22 2.92 0.09 5.10; H23 3.89 0.15 5.60; C24 2.02 -0.87 5.59; C25 2.42 -1.77 6.72; H26 1.67 -1.72 7.52; H27 2.44 -2.82 6.36; H28 3.41 -1.52 7.12; O29 0.83 -1.07 5.14; C30 -3.67 -1.56 5.30; H31 -4.37 -1.19 6.06; H32 -4.21 -1.71 4.35; H33 -3.29 -2.55 5.61; C34 -2.51 -0.62 5.09; O35 -1.72 -0.96 4.13; C36 -2.38 0.52 5.88; H37 -3.15 0.69 6.64; C38 -1.37 1.49 5.79; C39 -1.40 2.71 6.68; H40 -1.53 3.61 6.06; H41 -0.44 2.82 7.20; H42 -2.21 2.66 7.41; O43 -0.36 1.47 4.98; Ru(s) -0.74 -2.13 -0.62; Al(l) 1.45 -0.96 0.64; Ru(s) -2.04 0.27 -0.70; Ru(s) -3.40 -2.03 0.03; Ru(s) -4.57 0.46 0.07; Al(l) 0.13 1.49 0.63"}}, "notes": ["Ru(acac)3* is bound differently on the clean face (Ru to 2 Ru; O to 1 Ru (×4); C to 1 Ru (×3); C to 2 Ru), so the two faces' values are of unlike states.", "Ru(acac)3* is taken as it lands from the gas, with no full bond from its Ru to the slab. A form with one may be much lower, and may be the one in which it lands on another face.", "The two faces' tops are bound in unlike ways, so their difference includes a change of path.", "In RPBE the reactant lies above the free molecule at this structure, so barriers and rates from that state mean little there."], "run_times": ["a search for a fragment's layers with the learned potential PET-MAD (135 atoms): 1,962 s on 16 vCPUs (AMD EPYC).", "anneals by molecular dynamics, and relaxations with a learned potential, and not DFT (110 atoms): 121 s on one shared H100.", "relaxations with a learned potential, and not DFT (110 atoms): 2 s on one shared H100.", "rev-vdW-DF2 relaxation of a slab in our DFT code, 2 runs (110 atoms): 91 to 99 s each on 16 vCPUs (AMD EPYC).", "rev-vdW-DF2 single point on a slab in our DFT code, with a search for lower electronic states, 4 runs (110 to 153 atoms): 54 to 905 s each on 16 vCPUs (AMD EPYC).", "a search for a fragment's poses with the learned potential PET-MAD (153 atoms): 2,495 s on 16 vCPUs (AMD EPYC).", "a search for a step's saddles with the learned potential PET-MAD (153 atoms): 2,776 s on 16 vCPUs (Intel Xeon).", "rev-vdW-DF2 search for a saddle and its ends in our DFT code, with the learned potential PET-MAD choosing the steps (153 atoms): 6,999 s on 16 vCPUs (Intel Xeon).", "r²SCAN+rVV10 single point on a slab in our DFT code, with a search for lower electronic states (110 atoms): 433 s on 16 vCPUs (Intel Xeon).", "optB88-vdW single point on a slab in our DFT code, with a search for lower electronic states, 2 runs (110 to 153 atoms): 177 to 1,386 s each on 16 vCPUs (AMD EPYC, Intel Xeon).", "RPBE single point on a slab in our DFT code, with a search for lower electronic states, 2 runs (110 to 153 atoms): 60 to 1,852 s each on 16 vCPUs (AMD EPYC, Intel Xeon).", "a single point in our DFT code, with no result as it passed its time limit: 10,804 s on 16 vCPUs (AMD EPYC).", "r²SCAN+rVV10 single point on a slab in our DFT code, with a search for lower electronic states (153 atoms): 8,128 s on 32 vCPUs (Intel Xeon).", "rev-vdW-DF2 force constants of an adsorbate by finite differences in our DFT code, 8 runs (153 atoms): 2,532 to 14,500 s each on 16 vCPUs (AMD EPYC, Intel Xeon)."]}